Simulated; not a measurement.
{"formula": "Na2PmYF8", "space_group": "I-4m2", "property": "refractive index and optical absorption", "method": {"name": "r²SCAN by independent particles, moved to HSE06's gap, without excitons, local fields, phonons or spin–orbit coupling", "program": "our DFT code", "known_error": "We have no test with 4f electrons held in the core, and in our tests on 54 other crystals with direct gaps over 1.2 eV, it missed the refractive index measured below the gap by 3% on average."}, "notes": ["The 4f electrons of Pm are held in the core, so every transition from or to them is missing, and the real crystal can absorb light below these onsets.", "The onsets rest on HSE06's gap, which is too narrow in such halides, and leave out excitons, which lower a real edge and so take back part of that error. In our tests on five, that gap lay from 1.5 eV under the measured edge of absorption to 0.3 above it.", "The remaining notes are on the crystal's structure and ground state.", "Pm is calculated as trivalent, with its 4f electrons held in the core, so their moment and levels are left out. Its PAW file is pslibrary's, regenerated with an added f projector that was set by agreement with VASP.", "The gap in r²SCAN is usually too narrow, but the 4f levels that are left out, above all Pr's and Tb's, can really lie inside a wide gap, and make the real one narrower still."], "structure": {"cell": {"a": 5.466, "c": 10.872}, "sites": [["Na", "2a", 0, 0, 0], ["Na", "2c", 0, 0.5, 0.25], ["Pm", "2b", 0, 0, 0.5], ["Y", "2d", 0, 0.5, 0.75], ["F", "16j", 0.235, 0.2554, 0.6272]], "relaxed_in": "r²SCAN", "starting_structure": "a calculated one from the Alexandria database"}, "values": {"refractive_index_at_long_wavelengths": 1.47, "electronic_permittivity": 2.15, "refractive_index_at_589_nm": 1.47, "refractive_index_at_589_nm_by_polarisation": {"across c": 1.47, "along c": 1.48}, "birefringence_at_long_wavelengths": 0.007, "birefringence_at_589_nm": 0.008, "abbe_number": 96, "onset_of_direct_absorption_at_1_per_μm_eV": 9.57, "onset_above_band_gap_eV": 0.39, "onset_of_direct_absorption_at_10_per_μm_eV": 9.93, "direct_absorption_at_589_nm_per_μm": 0, "efficiency_of_an_ideal_solar_cell_0.5_μm_thick_by_direct_absorption_percent": 0.0}, "ground_state": {"method": "r²SCAN", "program": "our DFT code", "energy_above_hull_meV_per_atom": 28, "magnetic_order_without_4f_moments": "none"}, "notes_on_the_results": {"notes": ["Every transition is moved up by 1.42 eV, which makes the least direct gap 9.18 eV, as in HSE06. That is also its band gap.", "The transition across r²SCAN's least direct gap, at Γ, is forbidden or nearly so: its Kane energy 2|p|²/m is under 0.01 eV. The first transition at that point whose mean Kane energy is 1 eV or more lies 0.36 eV higher.", "Direct absorption that is under 1 per μm, but can still matter in a thick piece, begins at the least direct gap of 9.18 eV.", "Some polarisation reaches 1 per μm at 9.55 eV, and at 9.63 eV all of them do, a spread of 0.08 eV. By axis, it is first reached at 9.55 eV across c and 9.63 eV along c.", "Up to 16 eV, the mean ε₂, smoothed by 0.1 eV, has a peak of 3.3 at 12.6 eV."]}, "run_times": {"this_property": ["Our DFT code, HSE06 single point with band energies (12 atoms, 32 k-points, bands at 1 k-point): 19 s on 16 vCPUs (Intel Xeon).", "Our DFT code, r²SCAN single point with independent-particle optics (12 atoms, 5×5×5 k-mesh, 102 bands, k·p interpolation between the k-points): 93 s on 4 vCPUs (Intel Xeon).", "Our DFT code, r²SCAN single point with independent-particle optics (12 atoms, 5×5×5 k-mesh, 1 k-point for the optics, 39 empty bands): 32 s on 4 vCPUs (Intel Xeon).", "Together these used 13 vCPU-minutes."]}}